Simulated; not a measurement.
{"material": "amorphous SiO₂/largely crystalline HfO₂ with an oxide layer of 75% P and 25% Dy", "family": "dipole layers between amorphous silica and largely crystalline hafnia", "design": {"dopant": "Dy", "codopant": "P", "share": 75}, "added_cations_1e14_per_cm2": {"Dy": 1.81, "P": 5.44}, "method": "Learned potentials made this structure. NEP89 quenched the two films, and PET-MAD relaxed them, and then, with every mass set to 25 u, melted the middle of the stack at 5000 K, held it at 3200 K for 4.5 ps, cooled it to 1400 K in 9 ps and then to 100 K, and relaxed it. r²SCAN in our DFT code at 500 eV (PAW, Γ point, dipole correction) then relaxed it for up to 12 steps, towards 0.12 eV/Å. Atoms tagged 0 stayed where the potentials put them, and those tagged 2 moved as one body. The undoped stacks' and crystalline oxides' values were calculated beforehand in our DFT code, with the same PAW files. A threshold shift is the vacuum step of a blank, which is the same stack with a layer of HfO₂, less this stack's. The learned potential is poor for open 4f shells, so it melted Y in place of Dy, and only the DFT relaxation tells the two apart. There Dy is trivalent, with its 4f electrons held in the core, so their levels are left out of the gap. In trials with P alone, no chain of bonds joined the silica to the hafnia in 3 of 16 cells. The shift of such a cell is that of two separate faces with the oxide between them, and not of a bonded gate stack.", "check_against_measurements": "This method missed its check: for six elements, differences between mean shifts were 0.32 V off, where 0.25 was allowed and predicting no change gives 0.44. That supports a large change's direction, and not its size. The other quantities are unchecked. Measured with Dy alone, in other stacks: about −0.25 V from a 1 nm cap, of which an unknown share reached the interface (Van Elshocht et al., Journal of Vacuum Science and Technology B 27, 209, 2009). No measured shift was compared for P.", "limits": "There is no silicon channel, gate metal or fixed charge, and the layer was put at the interface by hand. The potentials have no explicit long-range electrostatics. PET-MAD's energies favour large dipoles more than r²SCAN's do, so it probably exaggerates differences between layers. The slab's free faces can set its gap. The melt's height is fixed by an assumed volume for each oxide, which the added thickness mostly repeats.", "note": "This is one small glass. Its step scatters from glass to glass by 0.6 to 1.2 V, depending on the layer, so only the mean of many is a prediction. A state's shares are as our DFT code divides it among the atoms, and another division would give other shares.", "caution": "Some of these results are doubtful; see the notes after them.", "zero_of_the_shifts": "The blank only adds HfO₂ to HfO₂, which should shift nothing, yet its vacuum step lies 0.26 ± 0.05 V from that of the stack with no layer, for an unknown cause. So the zero of these shifts is unsure by about that much, and those from the blank were mostly more negative than the measured ones.", "threshold_shift_of_all_cells_V": {"mean": -0.463, "standard_error": 0.103, "cells": 126, "mean_from_the_stack_with_no_layer": -0.189}, "r2SCAN": {"vacuum_step_hafnia_less_silica_eV": -0.579, "slab_gap_eV": 4.182, "highest_filled_state_shares": {"O": 0.95, "Si": 0.0, "Hf": 0.04, "P": 0.01, "Dy": 0.0}, "lowest_empty_state_shares": {"O": 0.4, "Si": 0.0, "Hf": 0.6, "P": 0.0, "Dy": 0.0}, "threshold_shift_V": -0.188, "largest_force_left_eV_per_angstrom": 0.103, "dopants": {"Dy": {"effective_coordination_number": 4.75, "oxygen_bond_angstrom": 2.232, "share_of_its_oxygens_on_Si": 0.3, "share_of_its_oxygens_on_Hf": 0.4}, "P": {"effective_coordination_number": 3.91, "oxygen_bond_angstrom": 1.538, "share_of_its_oxygens_on_Si": 0.33, "share_of_its_oxygens_on_Hf": 0.46}}, "Si_O_Si_bridges": 42, "oxygens_on_one_Si": 12, "O_O_bonds": 0}, "structure_from_the_learned_potentials": {"cell_angstrom": [10.5, 10.5, 30.0], "elements": "O Si Si O O Si Si O O Si O O O O O O Si Si O O O O O Si O O O O O Si O O Si Si Si O O O O O Si O Si O O Si O Si O O O O O O Si Si Si O Si O Si O O O O O Si Si Si O O O O O Hf O O O O O Hf O Hf O Hf O O O O Hf O O O O O Hf O Hf Hf O Hf O O Hf Hf O O O O Hf O O Hf O O Hf Hf O Hf Hf O Hf Hf O O O Hf O O O O Hf O Hf O O Hf Hf O O O O O O O O P O O O O O O O O O O O Dy P O O P O P P O Dy P O", "tags": "10001001011011011111001100001111101001110010110010011001110010110010011122221221212122121122222112222121121211221221121211111121211221122211111111111111111111111111111111", "positions_angstrom": [[2.41, 2.07, 10.724], [0.858, 0.258, 6.589], [0.683, 7.931, 6.241], [0.767, 7.976, 7.871], [8.612, 1.078, 13.291], [5.648, 7.048, 6.496], [1.409, 3.101, 6.654], [4.634, 5.547, 12.81], [6.904, 7.275, 5.443], [3.3, 0.92, 11.417], [1.08, 7.925, 11.876], [8.52, 2.298, 8.117], [6.254, 0.173, 11.968], [4.306, 1.604, 12.569], [2.857, 6.079, 7.961], [2.448, 10.202, 12.027], [4.207, 3.587, 16.449], [9.412, 10.439, 14.092], [8.847, 7.81, 11.255], [2.274, 8.751, 9.796], [10.346, 3.455, 6.396], [1.143, 9.414, 5.707], [10.489, 2.806, 15.605], [10.152, 8.656, 11.571], [4.306, 6.373, 5.84], [8.108, 4.556, 6.895], [7.948, 8.412, 7.528], [8.141, 2.042, 5.643], [9.933, 9.504, 12.92], [7.571, 2.544, 9.413], [8.298, 5.552, 12.242], [1.992, 4.72, 10.134], [4.799, 6.69, 11.629], [8.178, 8.204, 5.907], [5.859, 0.194, 10.352], [1.36, 10.481, 8.112], [1.685, 6.778, 5.713], [4.259, 0.25, 10.3], [6.421, 9.417, 9.554], [2.642, 3.521, 16.321], [8.206, 0.493, 6.197], [6.148, 6.028, 7.644], [8.322, 2.36, 12.364], [6.993, 0.261, 7.292], [8.394, 4.719, 14.85], [2.449, 8.663, 11.406], [1.627, 2.932, 8.241], [8.802, 3.104, 6.72], [10.316, 9.476, 10.131], [5.395, 8.51, 7.225], [6.852, 3.969, 9.146], [8.472, 2.326, 10.751], [4.307, 6.163, 10.195], [9.749, 0.4, 6.711], [2.838, 5.842, 6.367], [2.432, 3.222, 9.592], [7.88, 6.552, 11.04], [9.18, 1.167, 17.15], [6.639, 9.308, 7.96], [1.596, 1.596, 6.021], [9.242, 4.945, 13.438], [2.412, 4.269, 6.081], [6.356, 7.027, 11.399], [6.36, 1.513, 9.621], [9.667, 7.594, 5.718], [8.064, 9.692, 5.202], [3.31, 5.315, 9.31], [0.899, 9.18, 8.962], [7.376, 5.182, 8.212], [8.07, 6.066, 9.462], [9.355, 3.42, 12.886], [3.9, 3.778, 9.07], [4.582, 6.637, 22.986], [4.252, 8.386, 24.797], [3.103, 10.137, 24.371], [7.06, 4.887, 24.751], [8.45, 1.706, 20.222], [9.505, 8.39, 24.794], [7.103, 10.14, 22.792], [0.414, 3.177, 19.222], [0.439, 1.387, 23.265], [8.382, 4.69, 20.434], [5.696, 4.886, 23.273], [0.892, 6.461, 19.075], [3.106, 3.136, 24.369], [1.808, 4.892, 24.747], [6.326, 0.397, 18.64], [7.109, 6.631, 22.79], [9.004, 9.831, 19.583], [7.252, 10.308, 20.386], [4.579, 3.137, 22.978], [4.578, 10.14, 22.987], [9.83, 6.64, 22.982], [1.807, 1.387, 24.737], [9.504, 4.892, 24.798], [2.308, 9.999, 20.767], [3.249, 1.314, 20.621], [8.359, 6.637, 24.374], [5.694, 1.389, 23.276], [9.502, 1.383, 24.793], [8.358, 3.138, 24.38], [3.498, 7.006, 19.089], [1.854, 3.141, 22.785], [1.97, 3.135, 20.612], [4.608, 4.928, 19.43], [7.109, 3.138, 22.793], [0.703, 1.428, 21.106], [9.83, 3.141, 22.989], [0.966, 10.106, 19.289], [10.218, 1.148, 19.221], [9.824, 10.137, 22.976], [7.063, 8.387, 24.743], [10.044, 5.048, 19.368], [1.854, 10.134, 22.784], [1.858, 6.637, 22.785], [7.185, 3.13, 20.744], [7.259, 6.614, 20.568], [4.248, 1.392, 24.797], [5.819, 6.81, 16.961], [3.106, 6.636, 24.372], [3.373, 3.241, 19.075], [4.661, 1.595, 19.162], [2.147, 6.755, 20.756], [6.048, 6.426, 19.002], [5.878, 3.248, 19.259], [4.904, 2.19, 17.004], [0.445, 4.891, 23.27], [3.169, 4.962, 20.845], [1.811, 8.389, 24.742], [8.849, 7.39, 14.992], [3.238, 8.346, 21.277], [8.357, 10.136, 24.373], [7.06, 1.391, 24.752], [10.435, 8.357, 18.939], [0.664, 8.288, 21.046], [4.25, 4.883, 24.792], [0.443, 8.391, 23.266], [5.692, 8.388, 23.273], [0.644, 4.887, 21.137], [5.92, 1.36, 21.069], [5.916, 4.967, 21.149], [7.11, 8.384, 16.67], [3.631, 9.645, 19.021], [1.864, 8.34, 17.742], [9.567, 8.613, 17.091], [6.56, 8.479, 20.939], [3.3, 8.338, 18.218], [5.926, 0.911, 14.425], [7.435, 5.649, 16.922], [0.094, 0.427, 15.106], [0.18, 5.45, 13.797], [2.934, 5.773, 14.677], [9.676, 4.794, 17.136], [4.774, 4.041, 14.876], [7.663, 3.201, 16.645], [5.351, 6.474, 14.995], [4.338, 8.207, 17.105], [1.03, 1.251, 17.386], [6.914, 1.145, 16.58], [10.497, 1.479, 16.316], [4.684, 4.944, 17.308], [8.942, 6.976, 19.548], [8.308, 4.545, 16.388], [8.32, 9.841, 15.183], [8.511, 8.412, 15.992], [4.37, 5.483, 14.372], [3.821, 7.96, 11.929], [1.099, 4.759, 15.607], [5.785, 1.297, 13.002], [6.662, 2.541, 12.627]]}, "structure_after_r2SCAN": {"cell_angstrom": [10.5, 10.5, 30.0], "elements": "O Si Si O O Si Si O O Si O O O O O O Si Si O O O O O Si O O O O O Si O O Si Si Si O O O O O Si O Si O O Si O Si O O O O O O Si Si Si O Si O Si O O O O O Si Si Si O O O O O Hf O O O O O Hf O Hf O Hf O O O O Hf O O O O O Hf O Hf Hf O Hf O O Hf Hf O O O O Hf O O Hf O O Hf Hf O Hf Hf O Hf Hf O O O Hf O O O O Hf O Hf O O Hf Hf O O O O O O O O P O O O O O O O O O O O Dy P O O P O P P O Dy P O", "tags": "10001001011011011111001100001111101001110010110010011001110010110010011122221221212122121122222112222121121211221221121211111121211221122211111111111111111111111111111111", "positions_angstrom": [[2.263, 2.134, 10.72], [0.858, 0.258, 6.589], [0.683, 7.931, 6.241], [0.767, 7.976, 7.871], [8.526, 1.074, 13.022], [5.648, 7.048, 6.496], [1.409, 3.101, 6.654], [4.574, 5.605, 12.52], [6.904, 7.275, 5.443], [3.215, 1.006, 11.35], [1.144, 7.942, 11.879], [8.52, 2.298, 8.117], [6.118, 0.241, 11.893], [4.232, 1.757, 12.435], [2.857, 6.079, 7.961], [2.42, 10.272, 11.994], [3.937, 3.781, 16.111], [9.335, 10.535, 13.923], [8.953, 7.679, 11.287], [2.284, 8.78, 9.778], [10.346, 3.455, 6.396], [1.143, 9.414, 5.707], [10.252, 3.094, 15.34], [10.194, 8.615, 11.575], [4.306, 6.373, 5.84], [8.108, 4.556, 6.895], [7.948, 8.412, 7.528], [8.141, 2.042, 5.643], [9.953, 9.515, 12.877], [7.546, 2.542, 9.373], [8.041, 5.43, 12.041], [1.946, 4.802, 10.118], [4.826, 6.837, 11.47], [8.178, 8.204, 5.907], [5.753, 0.247, 10.279], [1.36, 10.481, 8.112], [1.685, 6.778, 5.713], [4.157, 0.37, 10.193], [6.348, 9.452, 9.535], [2.385, 3.665, 15.903], [8.206, 0.493, 6.197], [6.148, 6.028, 7.644], [8.273, 2.432, 12.242], [6.993, 0.261, 7.292], [8.025, 4.783, 14.612], [2.469, 8.734, 11.386], [1.627, 2.932, 8.241], [8.802, 3.104, 6.72], [10.307, 9.436, 10.126], [5.395, 8.51, 7.225], [6.852, 3.969, 9.146], [8.492, 2.352, 10.656], [4.297, 6.335, 10.046], [9.749, 0.4, 6.711], [2.838, 5.842, 6.367], [2.371, 3.29, 9.609], [7.853, 6.577, 10.94], [8.958, 1.41, 16.804], [6.639, 9.308, 7.96], [1.596, 1.596, 6.021], [8.993, 5.006, 13.298], [2.412, 4.269, 6.081], [6.37, 7.188, 11.228], [6.32, 1.54, 9.56], [9.667, 7.594, 5.718], [8.064, 9.692, 5.202], [3.293, 5.363, 9.325], [0.899, 9.18, 8.962], [7.376, 5.182, 8.212], [8.095, 6.108, 9.375], [9.287, 3.474, 12.826], [3.872, 3.816, 9.153], [4.228, 6.942, 22.582], [3.898, 8.692, 24.393], [2.75, 10.442, 23.967], [6.707, 5.192, 24.347], [8.093, 1.973, 19.856], [9.151, 8.695, 24.39], [6.75, 10.446, 22.388], [0.053, 3.483, 18.865], [0.086, 1.692, 22.861], [8.003, 4.975, 20.034], [5.343, 5.192, 22.869], [0.542, 6.745, 18.662], [2.753, 3.442, 23.965], [1.455, 5.198, 24.343], [5.957, 0.63, 18.311], [6.756, 6.936, 22.386], [8.611, 10.109, 19.117], [6.91, 10.583, 20.033], [4.226, 3.442, 22.574], [4.224, 10.445, 22.583], [9.477, 6.946, 22.577], [1.454, 1.692, 24.333], [9.15, 5.198, 24.394], [1.957, 10.283, 20.369], [2.881, 1.606, 20.252], [8.006, 6.943, 23.97], [5.341, 1.695, 22.872], [9.148, 1.688, 24.389], [8.004, 3.444, 23.975], [3.116, 7.319, 18.657], [1.5, 3.446, 22.381], [1.621, 3.435, 20.215], [4.266, 5.182, 19.056], [6.756, 3.443, 22.389], [0.351, 1.724, 20.72], [9.476, 3.446, 22.585], [0.577, 10.369, 18.926], [9.872, 1.438, 18.882], [9.47, 10.443, 22.572], [6.709, 8.692, 24.339], [9.681, 5.351, 19.016], [1.5, 10.44, 22.38], [1.505, 6.942, 22.381], [6.83, 3.412, 20.351], [6.888, 6.897, 20.193], [3.895, 1.697, 24.393], [5.45, 7.091, 16.619], [2.752, 6.942, 23.968], [3.016, 3.512, 18.688], [4.298, 1.847, 18.804], [1.802, 7.049, 20.348], [5.664, 6.719, 18.636], [5.514, 3.516, 18.886], [4.63, 2.407, 16.684], [0.091, 5.197, 22.866], [2.814, 5.258, 20.444], [1.457, 8.694, 24.337], [8.267, 7.532, 14.554], [2.896, 8.64, 20.86], [8.004, 10.442, 23.969], [6.707, 1.697, 24.348], [10.066, 8.624, 18.547], [0.323, 8.57, 20.646], [3.897, 5.188, 24.388], [0.09, 8.696, 22.862], [5.339, 8.694, 22.869], [0.295, 5.207, 20.748], [5.559, 1.648, 20.683], [5.556, 5.25, 20.758], [6.754, 8.643, 16.335], [3.255, 9.961, 18.589], [1.495, 8.662, 17.313], [9.239, 8.553, 16.684], [6.2, 8.765, 20.563], [2.928, 8.646, 17.792], [5.813, 1.066, 14.293], [7.068, 5.899, 16.593], [-0.026, 0.681, 14.881], [-0.146, 5.69, 13.656], [2.693, 5.853, 14.223], [9.342, 5.092, 16.835], [4.598, 4.202, 14.587], [7.377, 3.438, 16.558], [5.034, 6.691, 14.668], [3.964, 8.499, 16.674], [0.807, 1.588, 17.137], [6.682, 1.364, 16.37], [10.303, 1.768, 16.042], [4.325, 5.185, 16.944], [8.594, 7.267, 19.231], [7.962, 4.771, 16.157], [8.172, 10.005, 14.945], [8.132, 8.53, 15.622], [4.157, 5.61, 14.043], [3.891, 8.108, 11.852], [0.88, 5.034, 15.41], [5.697, 1.422, 12.866], [6.605, 2.63, 12.468]]}, "notes_on_the_results": {"known_limit": "Where our DFT code holds a lanthanide's 4f shell in the core, it uses pslibrary's PAW files with an added f projector. That projector was set by agreement with VASP, so a repeat in VASP isn't wholly independent. "}, "run_times": ["melt and quench of 2 cells with the learned potential PET-MAD, 64 runs (170 atoms): 3,767 to 6,128 s each on 4 vCPUs (AMD EPYC).", "r²SCAN relaxation in our DFT code, 128 runs (170 atoms): 126 to 942 s each on 16 vCPUs (AMD EPYC, Intel Xeon).", "HSE06 single point in our DFT code, 4 runs (170 atoms): 458 to 932 s each on 16 vCPUs (AMD EPYC, Intel Xeon)."]}